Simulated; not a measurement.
{"formula": "La3Al2CrO9", "space_group": "P-3m1", "property": "Bader charges", "method": {"name": "r²SCAN+U (U = 1 eV on Cr), with Bader's analysis of the density", "program": "our DFT code", "known_error": "In our tests on over 100 crystals, our DFT code's and VASP's mean charges of an element differed by 0.01 e in the median, and by about 0.3 e at most, in perchlorates, where our DFT code's match a calculation with all the electrons."}, "notes": ["Sites are numbered by element in the order of the structure's list, and are given only where an element's atoms differ by 0.05 e or more.", "A Bader charge is not an oxidation state: in a salt it's usually smaller, and in an alloy it also counts how the atoms share the space.", "Our own script averages the atoms' charges, and gives any maximum of the density on a bond between two like atoms of a non-metal or metalloid to those atoms.", "The remaining notes are on the crystal's structure and ground state.", "In our tests on oxides, the gap in r²SCAN with a U missed measured ones by 0.5 eV on average, and was about as often too wide as too narrow.", "r²SCAN+U can choose the wrong magnetic order, or give one to a crystal that really has none."], "structure": {"cell": {"a": 5.396, "c": 6.615}, "sites": [["La", "1a", 0, 0, 0], ["La", "2d", "1/3", "2/3", 0.3344], ["Al", "2d", "1/3", "2/3", 0.8379], ["Cr", "1b", 0, 0, 0.5], ["O", "3e", 0.5, 0, 0], ["O", "6i", 0.1699, 0.8301, 0.6714]], "relaxed_in": "r²SCAN+U (U = 1 eV on Cr)", "starting_structure": "a calculated one from the Alexandria database"}, "values": {"mean_charges_e": {"La": 2.16, "Al": 2.6, "Cr": 1.86, "O": -1.5}, "charges_of_unlike_sites_e": {"O1": -1.58, "O2": -1.46}, "mean_basin_volumes_Å3": {"La": 16.9, "Al": 3.0, "Cr": 7.0, "O": 11.4}}, "ground_state": {"method": "r²SCAN+U", "program": "our DFT code", "energy_above_hull_meV_per_atom": 16, "magnetic_order": "antiferromagnetic"}, "run_times": {"this_property": ["Our DFT code, r²SCAN+U single point with Bader charges (30 atoms, 144 k-points, spin-polarised): 36 s on 16 vCPUs (AMD EPYC)."]}}